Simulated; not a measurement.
{"material": "amorphous SiO₂/largely crystalline HfO₂ with an oxide layer of 75% Yb and 25% Mg", "family": "dipole layers between amorphous silica and largely crystalline hafnia", "design": {"dopant": "Mg", "codopant": "Yb", "share": 75}, "added_cations_1e14_per_cm2": {"Mg": 1.81, "Yb": 5.44}, "method": "Learned potentials made this structure. NEP89 quenched the two films, and PET-MAD relaxed them, and then, with every mass set to 25 u, melted the middle of the stack at 5000 K, held it at 3200 K for 4.5 ps, cooled it to 1400 K in 9 ps and then to 100 K, and relaxed it. r²SCAN in VASP at 420 eV (PAW, Γ point, dipole correction) then relaxed it for up to 12 steps, towards 0.12 eV/Å. Atoms tagged 0 stayed where the potentials put them, and those tagged 2 moved as one body. A threshold shift is the vacuum step of a blank, which is the same stack with a layer of HfO₂, less this stack's. The learned potential is poor for open 4f shells, so it melted Lu in place of Yb, and only the DFT relaxation tells the two apart. There Yb is trivalent, with its 4f electrons held in the core, so their levels are left out of the gap. Our DFT code has no PAW file of Eu, Gd or Yb with 4f in the core, so VASP calculated these cells. The undoped ones are our DFT code's.", "check_against_measurements": "This method missed its check: for six elements, differences between mean shifts were 0.32 V off, where 0.25 was allowed and predicting no change gives 0.44. That supports a large change's direction, and not its size. The other quantities are unchecked. No measured shift was compared for Yb.", "limits": "There is no silicon channel, gate metal or fixed charge, and the layer was put at the interface by hand. The potentials have no explicit long-range electrostatics. PET-MAD's energies favour large dipoles more than r²SCAN's do, so it probably exaggerates differences between layers. The slab's free faces can set its gap. The melt's height is fixed by an assumed volume for each oxide, which the added thickness mostly repeats.", "note": "This is one small glass. Its step scatters from glass to glass by 0.6 to 1.2 V, depending on the layer, so only the mean of many is a prediction. A state's shares are of its weight inside VASP's PAW spheres, and another division would give other shares.", "zero_of_the_shifts": "The blank only adds HfO₂ to HfO₂, which should shift nothing, yet its vacuum step lies 0.26 ± 0.05 V from that of the stack with no layer, for an unknown cause. So the zero of these shifts is unsure by about that much, and those from the blank were mostly more negative than the measured ones.", "threshold_shift_of_all_cells_V": {"mean": -0.277, "standard_error": 0.067, "cells": 126, "mean_from_the_stack_with_no_layer": -0.003}, "r2SCAN": {"vacuum_step_hafnia_less_silica_eV": -0.752, "slab_gap_eV": 4.034, "highest_filled_state_shares": {"O": 0.83, "Si": 0.0, "Hf": 0.03, "Mg": 0.0, "Yb": 0.14}, "lowest_empty_state_shares": {"O": 0.15, "Si": 0.0, "Hf": 0.85, "Mg": 0.0, "Yb": 0.0}, "threshold_shift_V": -0.748, "largest_force_left_eV_per_angstrom": 0.098, "dopants": {"Mg": {"effective_coordination_number": 4.38, "oxygen_bond_angstrom": 1.996, "share_of_its_oxygens_on_Si": 0.44, "share_of_its_oxygens_on_Hf": 0.44}, "Yb": {"effective_coordination_number": 4.86, "oxygen_bond_angstrom": 2.179, "share_of_its_oxygens_on_Si": 0.64, "share_of_its_oxygens_on_Hf": 0.36}}, "Si_O_Si_bridges": 38, "oxygens_on_one_Si": 19, "O_O_bonds": 0}, "structure_from_the_learned_potentials": {"cell_angstrom": [10.5, 10.5, 29.0], "elements": "O Si O O O O Si O O O Si O O O Si O O Si O Si O Si O O O Si O Si Si O Si Si O O O O Si O O O O O Si O O O O O Si Si Si Si O O O O O O O O Si O O Si Si Si O O Si O Si O O Hf O Hf Hf Hf Hf O Hf O Hf Hf O O Hf O Hf O Hf O Hf O O Hf O O O Hf O Hf O O O O O O O O O O Hf O O O O O O O O O O O Hf Hf Hf O Hf O O Hf O O O O Hf O Hf O Hf O O O Mg Mg O O O O Yb O Yb O O Yb O O Yb Yb O Yb O", "tags": "0101000010011010010001010111010000100011110111101101010110111110100100111122112212211212121122221111122122211221212221111222122111121211122221211111111111111111111", "positions_angstrom": [[2.121, 7.28, 5.25], [6.651, 8.526, 9.964], [10.264, 1.556, 7.985], [3.292, 3.123, 11.322], [2.691, 8.242, 7.74], [8.355, 8.876, 6.805], [4.831, 10.38, 6.134], [0.05, 10.174, 6.024], [5.451, 2.897, 12.657], [6.27, 8.581, 8.373], [0.687, 0.964, 6.762], [3.338, 8.834, 10.998], [1.584, 2.324, 9.664], [10.127, 7.461, 5.621], [2.517, 7.453, 10.98], [0.096, 8.623, 8.037], [5.405, 4.219, 6.4], [4.96, 6.006, 10.118], [1.073, 3.748, 7.59], [0.381, 2.865, 8.744], [3.674, 9.359, 5.556], [9.506, 3.226, 11.199], [3.021, 3.514, 5.727], [8.164, 8.382, 10.404], [0.8, 4.905, 5.266], [5.672, 9.636, 16.15], [4.394, 5.766, 16.225], [4.282, 3.984, 12.256], [0.868, 6.426, 5.834], [5.159, 4.914, 11.269], [1.425, 3.586, 6.015], [3.498, 0.993, 8.357], [4.831, 1.484, 5.66], [4.603, 10.494, 7.726], [7.476, 1.938, 13.746], [6.742, 6.724, 6.643], [9.913, 8.779, 6.575], [4.023, 2.496, 7.959], [3.507, 0.765, 10.042], [10.473, 6.573, 16.765], [5.312, 8.21, 15.49], [10.337, 9.702, 12.15], [6.857, 8.356, 6.887], [3.379, 6.356, 10.176], [1.76, 7.043, 12.295], [9.764, 3.618, 9.612], [5.848, 7.246, 10.569], [1.055, 6.288, 7.453], [10.301, 4.967, 16.215], [5.639, 6.806, 16.221], [1.317, 7.613, 8.343], [0.093, 0.745, 12.366], [0.813, 2.128, 5.612], [9.45, 9.427, 18.103], [2.126, 0.716, 7.504], [4.346, 0.281, 12.555], [3.379, 4.644, 13.406], [6.137, 9.443, 5.891], [7.952, 3.522, 11.577], [1.198, 7.561, 9.955], [4.362, 10.066, 11.18], [1.679, 1.057, 12.022], [1.179, 4.716, 15.395], [5.452, 5.758, 7.014], [7.069, 3.267, 12.915], [3.242, 7.932, 6.222], [4.287, 6.706, 6.407], [5.812, 9.821, 10.548], [4.372, 2.923, 6.416], [5.309, 5.519, 8.62], [2.446, 1.87, 10.918], [0.103, 3.998, 12.061], [8.977, 9.264, 15.234], [9.287, 8.326, 19.757], [2.529, 3.4, 21.728], [4.279, 4.814, 22.214], [1.086, 5.829, 18.431], [2.537, 8.516, 19.54], [4.279, 10.061, 22.228], [6.034, 5.926, 21.934], [4.307, 5.752, 18.45], [9.528, 3.396, 21.732], [0.779, 4.811, 22.214], [6.008, 8.347, 19.529], [2.657, 4.415, 18.009], [2.529, 0.674, 21.932], [0.656, 0.57, 18.545], [4.278, 8.687, 23.7], [9.686, 3.367, 19.628], [7.775, 3.438, 23.687], [8.677, 0.718, 14.962], [7.838, 4.06, 20.016], [9.53, 2.145, 23.316], [2.528, 8.648, 21.744], [4.276, 3.442, 23.685], [0.78, 10.059, 22.228], [9.262, 1.547, 18.976], [5.861, 4.361, 18.019], [10.237, 4.268, 17.73], [0.062, 8.797, 16.272], [10.26, 1.224, 13.861], [7.781, 4.812, 22.218], [0.779, 6.246, 23.745], [7.705, 7.23, 19.658], [4.28, 1.003, 23.745], [6.026, 3.401, 21.73], [6.027, 8.649, 21.745], [4.264, 4.534, 20.106], [7.687, 9.834, 20.039], [0.78, 1.002, 23.746], [0.782, 3.44, 23.685], [0.832, 9.818, 20.156], [2.53, 7.393, 23.324], [1.782, 9.438, 17.845], [7.785, 6.245, 23.748], [9.529, 0.668, 21.937], [6.031, 0.674, 21.934], [0.554, 7.308, 19.619], [4.236, 2.041, 19.859], [2.421, 1.529, 17.972], [8.073, 1.778, 16.542], [9.53, 5.924, 21.93], [9.527, 8.645, 21.743], [4.279, 6.247, 23.744], [5.937, 3.224, 19.636], [7.778, 10.059, 22.23], [6.03, 2.15, 23.315], [0.869, 2.122, 19.921], [2.607, 3.045, 19.575], [6.299, 1.55, 18.618], [0.812, 4.649, 20.076], [2.53, 2.15, 23.314], [4.225, 9.729, 19.739], [2.528, 5.926, 21.929], [9.055, 4.59, 15.351], [6.385, 9.521, 17.641], [7.841, 0.47, 18.12], [7.78, 1.0, 23.75], [9.531, 7.392, 23.324], [0.78, 8.687, 23.7], [6.031, 7.395, 23.325], [1.487, 9.094, 15.078], [7.775, 8.686, 23.701], [4.351, 7.218, 19.947], [4.352, 0.723, 18.391], [8.183, 5.997, 14.223], [4.353, 0.054, 16.401], [3.003, 1.968, 14.735], [6.99, 4.562, 13.818], [5.677, 7.155, 17.833], [3.334, 3.934, 15.501], [0.11, 0.505, 16.515], [7.012, 3.904, 16.107], [6.577, 10.468, 15.117], [5.255, 3.038, 15.556], [2.223, 0.408, 15.841], [9.652, 6.6, 13.148], [9.724, 1.621, 11.297], [9.887, 7.893, 11.512], [0.941, 5.38, 13.296], [2.658, 6.991, 18.139], [5.053, 1.363, 14.29], [7.031, 6.182, 15.798]]}, "structure_after_r2SCAN": {"cell_angstrom": [10.5, 10.5, 29.0], "elements": "O Si O O O O Si O O O Si O O O Si O O Si O Si O Si O O O Si O Si Si O Si Si O O O O Si O O O O O Si O O O O O Si Si Si Si O O O O O O O O Si O O Si Si Si O O Si O Si O O Hf O Hf Hf Hf Hf O Hf O Hf Hf O O Hf O Hf O Hf O Hf O O Hf O O O Hf O Hf O O O O O O O O O O Hf O O O O O O O O O O O Hf Hf Hf O Hf O O Hf O O O O Hf O Hf O Hf O O O Mg Mg O O O O Yb O Yb O O Yb O O Yb Yb O Yb O", "tags": "0101000010011010010001010111010000100011110111101101010110111110100100111122112212211212121122221111122122211221212221111222122111121211122221211111111111111111111", "positions_angstrom": [[2.121, 7.28, 5.25], [6.664, 8.527, 9.967], [10.264, 1.556, 7.985], [3.316, 3.084, 11.422], [2.691, 8.242, 7.74], [8.355, 8.876, 6.805], [4.831, 10.38, 6.134], [0.05, 10.174, 6.024], [5.525, 2.986, 12.746], [6.27, 8.581, 8.373], [0.687, 0.964, 6.762], [3.35, 8.873, 11.077], [1.609, 2.355, 9.668], [10.127, 7.461, 5.621], [2.539, 7.486, 10.991], [0.096, 8.623, 8.037], [5.405, 4.219, 6.4], [4.97, 6.014, 10.116], [1.073, 3.748, 7.59], [0.381, 2.865, 8.744], [3.674, 9.359, 5.556], [9.55, 3.224, 11.226], [3.021, 3.514, 5.727], [8.187, 8.385, 10.393], [0.8, 4.905, 5.266], [5.85, 9.771, 16.312], [4.515, 5.895, 16.388], [4.312, 3.998, 12.302], [0.868, 6.426, 5.834], [5.133, 4.912, 11.259], [1.425, 3.586, 6.015], [3.498, 0.993, 8.357], [4.831, 1.484, 5.66], [4.603, 10.494, 7.726], [7.536, 1.94, 13.76], [6.742, 6.724, 6.643], [9.913, 8.779, 6.575], [4.023, 2.496, 7.959], [3.516, 0.775, 10.045], [10.692, 6.727, 16.906], [5.419, 8.35, 15.678], [10.331, 9.684, 12.191], [6.857, 8.356, 6.887], [3.401, 6.42, 10.146], [1.774, 7.002, 12.278], [9.781, 3.624, 9.633], [5.882, 7.236, 10.572], [1.055, 6.288, 7.453], [10.483, 5.123, 16.37], [5.766, 6.93, 16.361], [1.317, 7.613, 8.343], [0.109, 0.73, 12.393], [0.813, 2.128, 5.612], [9.661, 9.609, 18.265], [2.126, 0.716, 7.504], [4.431, 0.369, 12.572], [3.446, 4.685, 13.472], [6.137, 9.443, 5.891], [8.0, 3.542, 11.608], [1.222, 7.606, 9.957], [4.391, 10.102, 11.22], [1.688, 1.016, 12.006], [1.321, 4.831, 15.49], [5.452, 5.758, 7.014], [7.158, 3.306, 12.978], [3.242, 7.932, 6.222], [4.287, 6.706, 6.407], [5.821, 9.814, 10.558], [4.372, 2.923, 6.416], [5.309, 5.519, 8.62], [2.452, 1.872, 10.931], [0.16, 3.989, 12.087], [9.136, 9.382, 15.414], [9.495, 8.514, 19.913], [2.74, 3.586, 21.868], [4.49, 5.0, 22.354], [1.282, 6.005, 18.582], [2.735, 8.697, 19.695], [4.49, 10.247, 22.367], [6.244, 6.112, 22.073], [4.496, 5.905, 18.608], [9.738, 3.582, 21.872], [0.99, 4.998, 22.354], [6.21, 8.495, 19.67], [2.842, 4.584, 18.175], [2.739, 0.86, 22.071], [0.861, 0.754, 18.701], [4.488, 8.873, 23.839], [9.899, 3.541, 19.782], [7.986, 3.625, 23.826], [8.729, 0.783, 15.024], [8.048, 4.233, 20.158], [9.74, 2.331, 23.456], [2.739, 8.834, 21.884], [4.486, 3.628, 23.824], [0.991, 10.246, 22.367], [9.475, 1.764, 19.04], [6.029, 4.484, 18.141], [10.446, 4.434, 17.89], [0.232, 8.966, 16.444], [10.286, 1.24, 13.88], [7.992, 4.998, 22.357], [0.989, 6.432, 23.884], [7.912, 7.426, 19.81], [4.49, 1.189, 23.884], [6.237, 3.588, 21.87], [6.237, 8.835, 21.884], [4.48, 4.71, 20.256], [7.915, 10.024, 20.19], [0.99, 1.188, 23.885], [0.992, 3.626, 23.824], [1.028, 9.999, 20.309], [2.74, 7.579, 23.463], [2.007, 9.613, 18.028], [7.995, 6.432, 23.887], [9.74, 0.855, 22.076], [6.242, 0.86, 22.073], [0.736, 7.486, 19.75], [4.447, 2.231, 20.015], [2.629, 1.701, 18.151], [8.204, 1.842, 16.618], [9.741, 6.11, 22.069], [9.738, 8.831, 21.882], [4.49, 6.433, 23.883], [6.15, 3.399, 19.786], [7.988, 10.245, 22.369], [6.24, 2.336, 23.454], [1.06, 2.304, 20.079], [2.805, 3.211, 19.731], [6.539, 1.72, 18.806], [1.016, 4.831, 20.226], [2.741, 2.336, 23.453], [4.432, 9.897, 19.895], [2.738, 6.112, 22.068], [9.2, 4.751, 15.549], [6.613, 9.67, 17.776], [8.056, 0.628, 18.279], [7.99, 1.187, 23.889], [9.741, 7.578, 23.463], [0.99, 8.873, 23.839], [6.242, 7.581, 23.465], [1.673, 9.208, 15.27], [7.985, 8.872, 23.84], [4.59, 7.378, 20.096], [4.562, 0.908, 18.572], [8.304, 6.063, 14.335], [4.56, 0.218, 16.588], [3.158, 2.07, 14.866], [7.194, 4.572, 13.921], [5.882, 7.277, 17.972], [3.484, 4.049, 15.603], [0.351, 0.639, 16.681], [7.138, 4.01, 16.226], [6.698, 10.539, 15.181], [5.412, 3.157, 15.595], [2.428, 0.515, 16.037], [9.729, 6.587, 13.176], [9.752, 1.615, 11.312], [9.908, 7.869, 11.533], [1.003, 5.365, 13.352], [2.861, 7.15, 18.351], [5.168, 1.441, 14.352], [7.115, 6.274, 15.86]]}, "run_times": ["melt and quench of 2 cells with the learned potential PET-MAD, 64 runs (163 atoms): 2,110 to 5,695 s each on 4 vCPUs (AMD EPYC, Intel Xeon).", "r²SCAN relaxation in VASP, 128 runs (163 atoms): 940 to 15,876 s each on 16 vCPUs (AMD EPYC, Intel Xeon).", "HSE06 single point in VASP, 4 runs (163 atoms): 1,570 to 2,206 s each on 16 vCPUs (AMD EPYC)."]}